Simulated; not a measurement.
{"formula": "C14H18Cl2N2S2", "space_group": "P2_1/c", "property": "relaxed structure and formation energy", "method": {"name": "r²SCAN+rVV10", "program": "dft", "known_error": "On molecular and organic crystals with hydrogen in our tests, none with a Hubbard U, it put 14 formation energies 0.1 eV per atom below their measured enthalpies, and made volumes 5% too small, on average. Its competing phases and elements may have used any of our builds. Put on one zero, their energies agreed within 0.13 meV per atom in nine of ten, but about one magnetic run in fifty ended in another state."}, "notes": ["The hull is built from a list of measured and predicted phases of these elements, in the same method. Most of those were relaxed by a learned potential and then loosely by DFT, which in a few left the potential's cell as it was.", "The formation energy leaves out zero-point energy, which matters with so much hydrogen, and in our tests those of compounds rich in N–H bonds lay 0.06 to 0.19 eV per atom below their measured enthalpies.", "The cohesive energy is relative to free atoms, and not to free molecules.", "An organic compound can lie far above the hull and still keep, since its bonds change only over high barriers.", "The groups are judged by their atoms' distances, and leave out bonds to metals.", "A label such as C1 counts that element's sites, in the structure's order.", "The formation energy is relative to graphite, H₂ molecules, N₂ molecules, orthorhombic S₈ and Cl₂ molecules.", "Our list of phases has no other structure of this formula, so none was compared.", "In a crystal of molecules, the gap in r²SCAN+rVV10 was typically 35 to 45% narrower than by G₀W₀ in our tests."], "values": {"formation_energy_eV_per_atom": -0.14, "energy_above_hull_meV_per_atom": 168, "cohesive_energy_eV_per_atom": 4.57, "band_gap_eV": 2.31, "gap_is_direct": false, "least_direct_gap_eV": 2.36, "density_g_per_cm3": 1.4, "volume_Å3_per_atom": 10.91, "magnetic_order": "none", "covalent_groups_of_non_metals_per_formula_unit": {"C14H18N2S2": 1}, "dimensions_of_bonding": 0, "is_polar": false, "nearest_neighbours_Å": {"H–N": 1.06, "C–H": 1.08, "C–N": 1.34, "C–S": 1.81, "H–Cl": 1.95}, "neighbours": {"C1 and C2": "2 H at 1.09 Å (108° apart), 1 C at 1.49 to 1.52 Å and 1 S at 1.81 to 1.82 Å (C–C–S 111 to 112°)", "C3, C5 and C7": "1 H at 1.08 to 1.09 Å and 2 C at 1.38 to 1.39 Å (C–C–C 119 to 120°)", "C4": "1 N at 1.35 Å and 2 C at 1.39 and 1.49 Å", "C6": "1 H at 1.09 Å, 1 N at 1.34 Å and 1 C at 1.38 Å (N–C–C 120°)", "H1, H2, H3, H4, H5, H6, H8 and H9": "1 C at 1.08 to 1.09 Å", "H7": "1 N at 1.06 Å, facing 1 Cl at 1.95 Å (N–H···Cl 175°)", "N": "1 H at 1.06 Å and 2 C at 1.34 and 1.35 Å (C–N–C 123°)", "S": "2 C at 1.81 and 1.82 Å (101° apart)", "Cl": "1 H at 1.95 Å"}, "lowest_mixture_of_other_formulas": [{"formula": "CH4", "space_group": "I-43m", "share_of_atoms": 0.329, "formation_energy_eV_per_atom": -0.258, "structure_is_from": "the Materials Project"}, {"formula": "NH4Cl", "space_group": "P-43m", "share_of_atoms": 0.316, "formation_energy_eV_per_atom": -0.706, "structure_is_from": "the Materials Project"}, {"formula": "C", "share_of_atoms": 0.303}, {"formula": "S", "share_of_atoms": 0.053}], "energy_above_that_mixture_meV_per_atom": 168}, "structure": {"cell": {"a": 7.814, "b": 7.653, "c": 14.711, "beta": 109.57}, "sites": [["C", "4e", 0.0563, 0.054, 0.0428], ["C", "4e", 0.1305, 0.7171, 0.6781], ["C", "4e", 0.2962, 0.1481, 0.7144], ["C", "4e", 0.3311, 0.6961, 0.7113], ["C", "4e", 0.3784, 0.1936, 0.811], ["C", "4e", 0.4039, 0.1289, 0.6575], ["C", "4e", 0.4347, 0.7168, 0.6516], ["H", "4e", 0.0191, 0.1921, 0.0336], ["H", "4e", 0.0837, 0.6992, 0.1145], ["H", "4e", 0.0865, 0.7247, 0.2343], ["H", "4e", 0.1507, 0.1278, 0.6829], ["H", "4e", 0.2011, 0.0428, 0.053], ["H", "4e", 0.2963, 0.2131, 0.8567], ["H", "4e", 0.336, 0.6301, 0.8489], ["H", "4e", 0.3517, 0.0924, 0.5817], ["H", "4e", 0.3677, 0.7564, 0.5772], ["N", "4e", 0.416, 0.6532, 0.8044], ["S", "4e", 0.0164, 0.5057, 0.6529], ["Cl", "4e", 0.1888, 0.5642, 0.9276]], "relaxed_in": "r²SCAN+rVV10", "before_relaxation": {"source": "a measured one from the Crystallography Open Database", "space_group": "P2_1/c", "cell": {"a": 7.825, "b": 7.838, "c": 14.759, "beta": 110.03}, "sites": [["C", "4e", 0.0547, 0.0529, 0.0434], ["C", "4e", 0.1256, 0.7134, 0.6776], ["C", "4e", 0.3003, 0.1485, 0.712], ["C", "4e", 0.327, 0.6941, 0.7119], ["C", "4e", 0.3819, 0.1956, 0.8079], ["C", "4e", 0.4084, 0.1268, 0.6567], ["C", "4e", 0.4317, 0.7177, 0.6539], ["H", "4e", 0.0239, 0.1749, 0.0297], ["H", "4e", 0.0862, 0.7158, 0.1185], ["H", "4e", 0.0897, 0.727, 0.2274], ["H", "4e", 0.1725, 0.1316, 0.6853], ["H", "4e", 0.1859, 0.039, 0.054], ["H", "4e", 0.3095, 0.2126, 0.8473], ["H", "4e", 0.3443, 0.63, 0.8423], ["H", "4e", 0.3551, 0.0956, 0.5908], ["H", "4e", 0.3757, 0.749, 0.5881], ["N", "4e", 0.4114, 0.6496, 0.8048], ["S", "4e", 0.0119, 0.5074, 0.6519], ["Cl", "4e", 0.1884, 0.5656, 0.9285]]}}, "measured": ["Measured at 100 K: a = 7.825 Å, b = 7.838 Å, c = 14.759 Å and β = 110.03° (Lennartson and McKenzie, Acta Crystallographica C, 2011; COD 2018232). The relaxed volume is 2.5% smaller. In the measured cell, the relaxed fractional coordinates put every atom but H within 0.07 Å of its measured place, and every H within 0.20 Å. A measured place of H is often rough, above all where it was found with X-rays, which hardly see H and put it too near the atom that it is bonded to."], "notes_on_the_results": {"notes": ["DFT reaches this structure both by itself and after a learned potential has taken the relaxation's first steps. No distortion of lower symmetry was looked for, except any that an order of spins or orbitals brings, so the crystal may be unstable against one.", "The strongest bonds, judged by their lengths, form separate C₁₄H₁₈N₂S₂ groups and single Cl atoms, and the shortest contact between those is H–Cl at 1.95 Å. Between atoms other than H it is N–Cl at 3.01 Å.", "No moments survive from a start with parallel spins.", "The band gap is indirect, from Γ to the zone-boundary point k = (0.5, 0, 0). The least direct gap lies at the zone-boundary point k = (0.5, 0, 0). Here k is in the reciprocal axes of the conventional cell."]}, "run_times": {"relaxation_and_ground_state": ["The learned potential PET-MAD, first guess at the structure, which DFT may not use (76 atoms): 34 s on 4 vCPUs (AMD EPYC).", "r²SCAN+rVV10 single point, 2 runs (76 atoms, 12 k-points, spin-polarised): 9 to 11 s each on 16 vCPUs (AMD EPYC).", "r²SCAN+rVV10 relaxation, 4 runs (76 atoms): from 14 s (12 k-points, 5 steps) to 45 s (12 k-points, 11 steps) on 16 vCPUs, summing to 1.9 min.", "r²SCAN+rVV10 single point with band energies, 2 runs (76 atoms, 12 k-points): 9 s (bands at 11 k-points) and 23 s (bands at 59 k-points) on 16 vCPUs (AMD EPYC).", "Together these used 46 vCPU-minutes."]}}